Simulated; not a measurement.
{"formula": "HfCoNiPt", "space_group": "Pmmm", "property": "Bader charges", "method": {"name": "r²SCAN, with Bader's analysis of the density", "program": "our DFT code", "known_error": "In our tests on over 100 crystals, our DFT code's and VASP's mean charges of an element differed by 0.01 e in the median, and by about 0.3 e at most, in perchlorates, where our DFT code's match a calculation with all the electrons."}, "notes": ["A Bader charge is not an oxidation state: in a salt it's usually smaller, and in an alloy it also counts how the atoms share the space.", "Our own script averages the atoms' charges, and gives any maximum of the density on a bond between two like atoms of a non-metal or metalloid to those atoms.", "Electrons between the atoms, as in an electride, count as an atom's unless the density has a maximum there.", "The values leave out spin–orbit coupling.", "The remaining notes are on the crystal's structure and ground state.", "r²SCAN puts the magnetic metals Cr, Fe and Co too low in energy beside many of their compounds, so one that has been made can seem unstable, most of all where that element is among its competing phases.", "r²SCAN can give a metal moments that are too large, or that the real one lacks, and can choose the wrong order."], "values": {"mean_charges_e": {"Hf": 1.73, "Co": -0.18, "Ni": -0.29, "Pt": -1.25}, "mean_basin_volumes_Å3": {"Hf": 11.7, "Co": 12.2, "Ni": 12.3, "Pt": 19.1}}, "structure": {"cell": {"a": 3.726, "b": 3.802, "c": 3.907}, "sites": [["Hf", "1a", 0, 0, 0], ["Co", "1f", 0.5, 0.5, 0], ["Ni", "1d", 0.5, 0, 0.5], ["Pt", "1g", 0, 0.5, 0.5]], "relaxed_in": "r²SCAN", "starting_structure": "a calculated one from the Alexandria database"}, "ground_state": {"method": "r²SCAN", "program": "our DFT code", "energy_above_hull_meV_per_atom": 66, "magnetic_order": "ferromagnetic"}, "run_times": {"this_property": ["Our DFT code, r²SCAN single point with Bader charges (4 atoms, 3,744 k-points, spin-polarised): 51 s on 16 vCPUs (AMD EPYC)."]}}